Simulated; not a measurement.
{"formula": "YMg4Pd15", "space_group": "P4/mmm", "property": "orbital make-up of the electronic states", "method": {"name": "r²SCAN, with Löwdin's projections of the states", "program": "our DFT code", "known_error": "In our tests on 61 crystals, our DFT code and VASP agreed within 0.05 eV on a centre and 1 point on a share nine times in ten, but another choice of orbitals often changes a share by 10 to 60% of itself, and typically moves a centre by 0.1 eV, or by 0.3 for an early metal's d and 0.7 for a metal's p."}, "notes": ["Our DFT code projects the states on free atoms' orbitals, made orthogonal by Löwdin's method, and our own script averages over energy, so counts and shares are approximate.", "A shell's centre is the mean energy of the middle 80% of its filled states, over all its element's atoms, and its marks are the means around their 10% and 90% points. Its count includes its share of the bonds, so a formally empty shell has one too.", "Energies are from the Fermi level, and states are counted down to −12 eV, or −17 for Y 4d. A shell may have gaps between its marks, so its centre is a mean and needn't be a level. Weight in a distant band can pull a mark far out, and the centre too.", "Densities of states are of both spins, and are converged to about 5%, except beside narrow peaks and in dips. Those at the Fermi level are averaged over about 0.1 eV, so beside a steep edge they take in its tail.", "The rest of the states lies in shells that aren't named, such as most elements' outer s, or in no orbital, as between the atoms. Most metals' empty p shells aren't projected on, so their neighbours' counts and shares take in part of that weight.", "The d shell of Y is wide enough to take in part of the neighbours' states, so its weight in the filled states and at the Fermi level can be too high."], "structure": {"cell": {"a": 3.998, "c": 19.538}, "sites": [["Y", "1a", 0, 0, 0], ["Mg", "2g", 0, 0, 0.2066], ["Mg", "2g", 0, 0, 0.4018], ["Pd", "1c", 0.5, 0.5, 0], ["Pd", "2e", 0, 0.5, 0.5], ["Pd", "2h", 0.5, 0.5, 0.206], ["Pd", "2h", 0.5, 0.5, 0.4026], ["Pd", "4i", 0, 0.5, 0.1078], ["Pd", "4i", 0, 0.5, 0.3044]], "relaxed_in": "r²SCAN", "starting_structure": "a calculated one from the Alexandria database"}, "values": {"filled_shells": {"Y 4d": {"electrons_per_atom": 2.0, "centre_eV": -2.84, "lower_mark_eV": -4.5, "upper_mark_eV": -0.7}, "Pd 4d": {"electrons_per_atom": 9.4, "centre_eV": -2.55, "lower_mark_eV": -4.2, "upper_mark_eV": -0.8}}, "states_at_the_fermi_level_per_eV_per_atom": 0.86, "mean_states_per_eV_per_atom_in_ranges_from_the_fermi_level": {"−1.5 to 0 eV": 1.29, "−0.3 to 0 eV": 1.05, "0 to 0.3 eV": 0.62, "0 to 1.5 eV": 0.28}, "shares_at_the_fermi_level_percent": {"Pd 4d": 79, "Y 4d": 3, "the rest": 18}, "states_at_the_fermi_level_per_eV_per_atom_of_its_element": {"Y 4d": 0.51, "Pd 4d": 0.9}}, "ground_state": {"method": "r²SCAN", "program": "our DFT code", "energy_above_hull_meV_per_atom": 15, "magnetic_order": "none"}, "notes_on_the_results": {"notes": ["Within 1.5 eV of the Fermi level the density of states, per eV and atom and averaged over about 0.1 eV, is highest (2.36) at the lower end of that range. Within 1.5 eV of the Fermi level it is lowest (0.13) at the upper end of that range."]}, "run_times": {"this_property": ["Our DFT code, r²SCAN single point with density of states (20 atoms, 243 k-points, 1,156-point k-mesh for the density of states): 73 s on 16 vCPUs (Intel Xeon)."]}}